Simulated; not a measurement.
{"formula": "YRhSn", "space_group": "Pnma", "property": "Bader charges", "method": {"name": "r²SCAN, with Bader's analysis of the density", "program": "our DFT code", "known_error": "In our tests on over 100 crystals, our DFT code's and VASP's mean charges of an element differed by 0.01 e in the median, and by about 0.3 e at most, in perchlorates, where our DFT code's match a calculation with all the electrons."}, "notes": ["A Bader charge is not an oxidation state: in a salt it's usually smaller, and in an alloy it also counts how the atoms share the space.", "Our own script averages the atoms' charges, and gives any maximum of the density on a bond between two like atoms of a non-metal or metalloid to those atoms.", "Electrons between the atoms, as in an electride, count as an atom's unless the density has a maximum there.", "The values leave out spin–orbit coupling."], "caution": "The crystal's structure or ground state is in some doubt; see the notes after the results.", "structure": {"cell": {"a": 7.241, "b": 4.625, "c": 7.69}, "sites": [["Y", "4c", 0.0122, 0.25, 0.2034], ["Rh", "4c", 0.3377, 0.25, 0.9336], ["Sn", "4c", 0.2085, 0.25, 0.6028]], "relaxed_in": "r²SCAN", "starting_structure": "a calculated one from the Open Quantum Materials Database"}, "values": {"mean_charges_e": {"Y": 1.68, "Rh": -1.31, "Sn": -0.37}, "mean_basin_volumes_Å3": {"Y": 16.0, "Rh": 24.1, "Sn": 24.2}}, "ground_state": {"method": "r²SCAN", "program": "our DFT code", "energy_above_hull_meV_per_atom": 23, "magnetic_order": "none"}, "notes_on_the_results": {"notes": ["The remaining notes are on the crystal's structure and ground state.", "Started from a learned potential's guess instead, DFT relaxes the crystal into another form, with space group Pnma and 21.16 Å³ per atom, which is 19 meV per atom lower.", "The crystal lies 23 meV per atom above another structure of this formula, one from the Materials Project in space group P-62m."]}, "run_times": {"this_property": ["Our DFT code, r²SCAN single point with Bader charges (12 atoms, 350 k-points): 17 s on 16 vCPUs (AMD EPYC)."]}}